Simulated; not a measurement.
{"formula": "Hg7InS6Cl5", "space_group": "P-1", "property": "relaxed structure and ground state", "method": {"name": "r²SCAN+D3", "program": "dft", "in_general": "The crystal is relaxed with density functional theory in a plane-wave PAW code, using r²SCAN+D3, with spin. That is r²SCAN, a meta-GGA functional, with the D3(BJ) correction for dispersion forces. DFT starts from a learned potential's guess (PET-MAD or PET-OMat) where that lies near the starting structure, and from the starting structure too where the guess goes far. A few collinear magnetic orders are tried wherever a moment survives, and the relaxation keeps the starting symmetry unless such an order lowers it. All this is at 0 K, for perfectly ordered crystals, without zero-point energy, spin–orbit coupling or a Hubbard U. D3 adds an attraction between pairs of atoms, whose strength goes by their elements and their numbers of neighbours. It is used with Becke–Johnson damping and without its three-body term. D4 has one, but its pair terms differ too, since they depend on charges and have other fitted numbers. In the binding between layers, chains or molecules, that difference outweighed the triples in about half of 38 crystals that we compared. For some elements the pairs' strength can change abruptly with the number of neighbours, which put steps of up to 75 meV per atom in the energies of their measured crystals as we scaled the cells. Such steps turned up with Cr, Mn, Fe, Co, Ni, Ge, Mo, Tc, Ru, Pd, In, Sn, W, Re, Tl and Pb, though seldom with some of them."}, "notes": ["The dispersion term of r²SCAN+D3 can change abruptly with an atom's number of neighbours. As we scaled measured crystals' cells, this put steps of up to 5 meV per atom in the energies of some with In. We didn't check this crystal or its elements' references for such a step. One could make its cell and energy wrong."], "values": {"volume_Å3_per_atom": 25.3, "density_g_per_cm3": 6.52, "formation_energy_eV_per_atom": -0.622, "band_gap_eV": 1.9, "least_direct_gap_eV": 1.92, "magnetic_order": "none"}, "structure": {"cell": {"a": 7.422, "b": 10.436, "c": 13.779, "alpha": 108.93, "beta": 105.11, "gamma": 93.78}, "sites": [["Hg", "1a", 0, 0, 0], ["Hg", "1h", 0.5, 0.5, 0.5], ["Hg", "2i", 0.0269, 0.389, 0.6628], ["Hg", "2i", 0.2158, 0.3683, 0.944], ["Hg", "2i", 0.2856, 0.1216, 0.5624], ["Hg", "2i", 0.3124, 0.7138, 0.9408], ["Hg", "2i", 0.371, 0.957, 0.2293], ["Hg", "2i", 0.3759, 0.4582, 0.2302], ["In", "2i", 0.1176, 0.8615, 0.6765], ["S", "2i", 0.0445, 0.4991, 0.8512], ["S", "2i", 0.1296, 0.2879, 0.5074], ["S", "2i", 0.1307, 0.8331, 0.0652], ["S", "2i", 0.3607, 0.6232, 0.392], ["S", "2i", 0.3676, 0.2704, 0.0726], ["S", "2i", 0.395, 0.9309, 0.6024], ["Cl", "2i", 0.0259, 0.9227, 0.3273], ["Cl", "2i", 0.1382, 0.2058, 0.2493], ["Cl", "2i", 0.2578, 0.6445, 0.6677], ["Cl", "2i", 0.3223, 0.9733, 0.8673], ["Cl", "2i", 0.4858, 0.3201, 0.831]], "relaxed_in": "r²SCAN+D3", "starting_structure": "a measured one from the Crystallography Open Database", "before_relaxation": {"space_group": "P-1", "cell": {"a": 7.374, "b": 10.452, "c": 13.752, "alpha": 109.41, "beta": 105.26, "gamma": 93.75}, "sites": [["Hg", "1a", 0, 0, 0], ["Hg", "1h", 0.5, 0.5, 0.5], ["Hg", "2i", 0.0148, 0.3855, 0.6596], ["Hg", "2i", 0.2109, 0.3607, 0.9411], ["Hg", "2i", 0.2867, 0.1203, 0.5649], ["Hg", "2i", 0.3077, 0.7033, 0.9374], ["Hg", "2i", 0.3717, 0.9579, 0.2282], ["Hg", "2i", 0.3756, 0.4559, 0.2281], ["In", "2i", 0.1152, 0.8596, 0.675], ["S", "2i", 0.0421, 0.4943, 0.851], ["S", "2i", 0.1317, 0.2855, 0.5098], ["S", "2i", 0.1322, 0.8337, 0.0635], ["S", "2i", 0.3645, 0.6214, 0.3912], ["S", "2i", 0.3704, 0.2683, 0.071], ["S", "2i", 0.3945, 0.9292, 0.6024], ["Cl", "2i", 0.0248, 0.9227, 0.3256], ["Cl", "2i", 0.1414, 0.2077, 0.2518], ["Cl", "2i", 0.2512, 0.6418, 0.6649], ["Cl", "2i", 0.3202, 0.9719, 0.8652], ["Cl", "2i", 0.4873, 0.3219, 0.8307]]}}, "measured": ["Measured at an unlisted temperature: a = 7.374 Å, b = 10.452 Å, c = 13.752 Å, α = 109.41°, β = 105.26° and γ = 93.75° (Liu et al., Inorganic Chemistry, 2012; COD 4328966). The relaxed volume is 1.1% larger. In the measured cell, the relaxed fractional coordinates put every atom within 0.11 Å of its measured place."], "notes_on_the_results": {"notes": ["Relaxed Hg₇InS₆Cl₅: space group P-1, 38 atoms in the primitive cell, 25.30 Å³ per atom, 6.52 g/cm³", "Neighbours: Hg1 and Hg2 have 2 S at 2.36 Å (180° apart) [2 more S at 3.46 to 3.48 Å]. Hg3 has 3 S (1 at 2.40, 1 at 2.44 and 1 at 2.76 Å, the nearest two 159° apart) and 1 Cl at 3.05 Å [HgS₃Cl, with angles of 81 to 159°; 1 more Cl at 3.30 Å]. Hg4 has 3 S (1 at 2.37, 1 at 2.40 and 1 at 3.16 Å, the nearest two 166° apart) and 1 Cl at 2.82 Å [HgS₃Cl, with angles of 79 to 166°; 1 more S at 3.78 Å]. Hg5 has 2 S at 2.36 and 2.37 Å (171° apart) and 2 Cl at 3.16 and 3.22 Å [HgS₂Cl₂, all to one side, with angles of 82 to 171°; 1 more Cl at 3.46 Å]. Hg6 has 3 S (1 at 2.43, 1 at 2.52 and 1 at 2.61 Å) and 2 Cl at 3.19 and 3.25 Å [1 more Cl at 3.50 Å]. Hg7 has 2 S at 2.37 and 2.38 Å (176° apart) and 4 Cl (2 at 3.08, 1 at 3.19 and 1 at 3.24 Å). Hg8 has 3 S (1 at 2.37, 1 at 2.39 and 1 at 3.14 Å, the nearest two 172° apart) and 3 Cl (1 at 2.92, 1 at 3.14 and 1 at 3.19 Å). In has 4 Cl at 2.50 to 2.56 Å and 2 S at 2.62 and 2.68 Å [InCl₄S₂ octahedron, angles 82 to 99°]. S1 has 4 Hg (3 at 2.37 to 2.61 and 1 at 3.14 Å). S2 and S6 have 2 Hg at 2.36 to 2.40 Å and 1 In at 2.62 to 2.68 Å. S3 has 4 Hg (3 at 2.36 to 2.52 and 1 at 3.16 Å). S4 has 3 Hg (1 at 2.36, 1 at 2.37 and 1 at 2.76 Å, the nearest two 94° apart). S5 has 3 Hg (1 at 2.39, 1 at 2.40 and 1 at 2.43 Å). Cl1 has 1 In at 2.56 Å and 4 Hg at 3.16 to 3.30 Å. Cl2 has 1 In at 2.54 Å and 3 Hg (2 at 3.19 and 1 at 3.25 Å). Cl3 and Cl4 have 1 In at 2.50 to 2.53 Å and 2 Hg at 3.05 to 3.19 Å. Cl5 has 4 Hg at 2.82 to 3.25 Å. The shortest Hg–Hg distance is 3.46 Å and Hg–In 3.82 Å.", "Formation energy: −0.622 eV per atom, from solid Hg (space group R-3m), fcc In (space group Fm-3m, not its usual form), orthorhombic S₈ (space group Fddd) and Cl₂ molecules.", "Magnetism: no moments survive from a start with parallel spins.", "Band gap (r²SCAN+D3): 1.90 eV, indirect, from the zone-boundary point k = (0, 0.5, −0.5) to Γ. The least direct gap is 1.92 eV, at Γ. Here k is in the reciprocal axes of the conventional cell."]}, "run_times": {"this_calculation": ["The learned potential PET-MAD, first guess at the structure, which DFT may not use (38 atoms): 15 s on 4 vCPUs (AMD EPYC).", "r²SCAN+D3 single point (38 atoms, 12 k-points, spin-polarised): 43 s on 16 vCPUs (Intel Xeon).", "r²SCAN+D3 relaxation, 2 runs (38 atoms): 70 s (12 k-points, 8 steps) and 2.2 min (54 k-points, 2 steps) on 16 vCPUs (Intel Xeon).", "r²SCAN+D3 single point with band energies, 2 runs (38 atoms, 12 k-points): 23 s (bands at 29 k-points) and 43 s (bands at 74 k-points) on 16 vCPUs (AMD EPYC).", "s-dftd3, D3 dispersion energies at several volumes (38 atoms): 2 s on 4 vCPUs (AMD EPYC).", "Together these used 84 vCPU-minutes."]}}